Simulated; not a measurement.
{"formula": "FeCoGe4", "space_group": "Cmmm", "property": "surface energy and work function", "of": {"face": "(1 1 0)", "termination": "half a plane of Co, with Ge at 1.25 Å beneath it as cut"}, "method": {"name": "r²SCAN on a slab", "program": "dft", "known_error": "In our r²SCAN tests on four faces of Fe and Ni, work functions were 0.25 to 1.0 eV too low, and Fe's mean surface energy matched measurement; other magnets' are untested."}, "notes": ["The slab was started in the crystal's magnetic order, and no other was tried at the face.", "The surface stress is rough: in our test on one face of a metal, it went from 0.8 to 1.9 N/m with the mesh and the thickness.", "The moments are sizes, for each element's outermost atoms, however deep those lie. Each is within a sphere whose radius is about 0.4 of its atom's shortest bond, so a change in that bond at the face changes the value by that alone.", "The cut leaves half of one plane on each side, and a face that ends in a whole plane can have very different values.", "The cut breaks 17.3 Co–Ge (2.30 to 2.33 Å) bonds per nm², for the two new faces together.", "The slab is bare and stoichiometric. A learned potential (PET-OMat) chose its cut and starting positions, from which r²SCAN relaxed it. A reconstruction may have been missed, and no other thickness was tried.", "The remaining notes are on the crystal's structure and ground state.", "r²SCAN puts the magnetic metals Cr, Fe and Co too low in energy beside many of their compounds, so one that has been made can seem unstable, most of all where that element is among its competing phases.", "r²SCAN can give a metal moments that are too large, or that the real one lacks, and can choose the wrong order."], "caution": "Some of these results are doubtful; see the notes after them.", "structure": {"cell": {"a": 8.13, "b": 8.111, "c": 3.019}, "sites": [["Fe", "2a", 0, 0, 0], ["Co", "2c", 0.5, 0, 0.5], ["Ge", "4g", 0.2818, 0, 0], ["Ge", "4j", 0, 0.2167, 0.5]], "relaxed_in": "r²SCAN", "starting_structure": "a calculated one from the Alexandria database", "slab": {"atoms": 24, "thickness_A": 11.5, "surface_cell": {"a": 3.02, "b": 11.48, "gamma": 90.0}}}, "values": {"surface_energy_J_per_m2": 1.77, "work_function_eV": 4.02, "tensile_surface_stress_averaged_over_directions_N_per_m": 0.1, "outer_atoms_move_out_from_slab_middle_A": {"Co": -0.17}, "moment_within_spheres_of_topmost_atoms_μB": {"Co": 1.02, "Fe": 1.09}, "their_moment_within_spheres_in_the_crystal_μB": {"Co": 0.55, "Fe": 0.82}}, "ground_state": {"method": "r²SCAN", "program": "dft", "energy_above_hull_meV_per_atom": 191, "magnetic_order": "ferromagnetic"}, "notes_on_the_results": {"notes": ["Those differ slightly, which adds to the error of any difference between the runs, and can by itself fail a check.", "Another cut of this face gives 1.44 J/m², as the mean of its two sides.", "Another cut of this face, which the learned potential puts about as low or lower, wasn't calculated to the end or failed a check."]}, "run_times": {"this_property": ["The learned potential PET-OMat, first guess at the structure, which DFT may not use (6 atoms): 8 s on 4 vCPUs (AMD EPYC).", "The learned potential PET-OMat, screening and relaxations of candidate slabs, 3 runs (at most 96 atoms): from 50 s (1 face) to 4.2 min (13 faces) on 16 vCPUs (Intel Xeon), summing to 6.1 min.", "r²SCAN relaxation in a fixed cell, 4 runs (spin-polarised, cell with vacuum): from 42 s (12 atoms, 84 k-points, 6 steps) to 1.7 min (24 atoms, 48 k-points, 7 steps) on 16 vCPUs (AMD EPYC), summing to 5.7 min.", "r²SCAN single point, 10 runs (spin-polarised): from 29 s (6 atoms, 2,160 k-points) to 1.9 min (24 atoms, 90 k-points, cell with vacuum) on 16 vCPUs (AMD EPYC), summing to 10 min.", "r²SCAN relaxation in a fixed cell, with its SCF unconverged (24 atoms, 42 k-points, spin-polarised, cell with vacuum, 3 steps): 19 min on 16 vCPUs (AMD EPYC).", "r²SCAN relaxation in a fixed cell (24 atoms, 42 k-points, spin-polarised, cell with vacuum, 25 steps): 71 min on 32 vCPUs (AMD EPYC).", "Together these used 49 vCPU-hours.", "These runs were for 5 cuts of its faces together."]}}